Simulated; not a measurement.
{"formula": "CsRb3Cd2Pb2", "space_group": "Pm", "property": "Bader charges", "method": {"name": "r²SCAN, with Bader's analysis of the density", "program": "our DFT code", "known_error": "In our tests on over 100 crystals, our DFT code's and VASP's mean charges of an element differed by 0.01 e in the median, and by about 0.3 e at most, in perchlorates, where our DFT code's match a calculation with all the electrons."}, "notes": ["A Bader charge is not an oxidation state: in a salt it's usually smaller, and in an alloy it also counts how the atoms share the space.", "Our own script averages the atoms' charges, and gives any maximum of the density on a bond between two like atoms of a non-metal or metalloid to those atoms.", "The values leave out spin–orbit coupling.", "The remaining notes are on the crystal's structure and ground state.", "Without spin–orbit coupling, the gap in r²SCAN of a compound of Pb, Bi or Po can be far wider than the real one, as it is in PbTe and Bi₂Te₃."], "structure": {"cell": {"a": 7.209, "b": 6.87, "c": 7.459, "beta": 105.98}, "sites": [["Cs", "1a", 0, 0, 0], ["Rb", "1a", 0.3428, 0, 0.6641], ["Rb", "1b", 0.0606, 0.5, 0.3582], ["Rb", "1b", 0.7134, 0.5, 0.6928], ["Cd", "2c", 0.5341, 0.2499, 0.1785], ["Pb", "1a", 0.7776, 0, 0.4476], ["Pb", "1b", 0.2792, 0.5, 0.9189]], "relaxed_in": "r²SCAN", "starting_structure": "a calculated one from the Open Quantum Materials Database"}, "values": {"mean_charges_e": {"Cs": 0.64, "Rb": 0.7, "Cd": -0.27, "Pb": -1.1}, "mean_basin_volumes_Å3": {"Cs": 45.2, "Rb": 35.5, "Cd": 42.2, "Pb": 59.5}}, "ground_state": {"method": "r²SCAN", "program": "our DFT code", "energy_above_hull_meV_per_atom": 2, "magnetic_order": "none"}, "run_times": {"this_property": ["Our DFT code, r²SCAN single point with Bader charges (8 atoms, 120 k-points): 58 s on 4 vCPUs (Intel Xeon)."]}}